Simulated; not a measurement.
{"formula": "BaTiSi3O9", "space_group": "P-6c2", "property": "relaxed structure and ground state", "method": {"name": "BLYP", "program": "dft", "in_general": "The crystal is relaxed with density functional theory in a plane-wave PAW code, using BLYP, a GGA functional, with spin. DFT starts from a learned potential's guess (PET-MAD or PET-OMat) where that lies near the starting structure, and from the starting structure too where the guess goes far. A few collinear magnetic orders are tried wherever a moment survives, and the relaxation keeps the starting symmetry unless such an order lowers it. All this is at 0 K, for perfectly ordered crystals, without zero-point energy, spin–orbit coupling, a Hubbard U or long-range dispersion forces."}, "structure": {"cell": {"a": 6.768, "c": 9.938}, "sites": [["Ba", "2a", 0, 0, 0], ["Ti", "2c", "1/3", "2/3", 0], ["Si", "6k", 0.4495, 0.0455, 0.25], ["O", "6k", 0.4141, 0.272, 0.25], ["O", "12l", 0.0956, 0.4224, 0.1135]], "relaxed_in": "BLYP", "starting_structure": "a measured one from the Crystallography Open Database", "before_relaxation": {"space_group": "P-6c2", "cell": {"a": 6.641, "c": 9.759}, "sites": [["Ba", "2a", 0, 0, 0], ["Ti", "2c", "1/3", "2/3", 0], ["Si", "6k", 0.4484, 0.0439, 0.25], ["O", "6k", 0.4132, 0.2726, 0.25], ["O", "12l", 0.0969, 0.4213, 0.1128]]}}, "values": {"volume_Å3_per_atom": 14.08, "density_g_per_cm3": 3.48, "formation_energy_eV_per_atom": -3.036, "band_gap_eV": 3.01, "least_direct_gap_eV": 3.03, "magnetic_order": "none"}, "measured": ["Measured at an unlisted temperature: a = 6.641 Å and c = 9.759 Å (Fischer, Zeitschrift für Kristallographie 129, 222, 1969; COD 9008168). The relaxed volume is 5.8% larger. In the measured cell, the relaxed fractional coordinates put every atom within 0.02 Å of its measured place."], "notes_on_the_results": {"notes": ["Relaxed BaTiSi₃O₉: space group P-6c2, 28 atoms in the primitive cell, 14.08 Å³ per atom, 3.48 g/cm³", "Neighbours: Ba has 12 O (6 at 2.83 and 6 at 3.50 Å). Ti has 6 O at 1.98 Å [TiO₆ octahedron]. Si has 4 O (2 at 1.63, 1 at 1.66 and 1 at 1.67 Å) [SiO₄ tetrahedron, angles 106 to 113°]. O1 has 2 Si at 1.66 and 1.67 Å (133° apart) and 2 Ba at 3.50 Å. O2 has 1 Si at 1.63 Å, 1 Ti at 1.98 Å (Si–O–Ti 138°) and 1 Ba at 2.83 Å. The shortest Si–Si distance is 3.05 Å, Ti–Si 3.37 Å, Ba–Si 3.82 Å and Ba–Ti 3.91 Å.", "Formation energy: −3.036 eV per atom, from bcc Ba (space group Im-3m), hcp Ti (space group P6_3/mmc), Si (space group Fd-3m) and O₂ molecules.", "Magnetism: no moments survive from a start with parallel spins.", "Band gap (BLYP): 3.01 eV, indirect, from M to Γ. The least direct gap is 3.03 eV, at M."]}, "run_times": {"this_calculation": ["BLYP single point, 2 runs (28 atoms): 17 s (48 k-points, spin-polarised) and 20 s (144 k-points) on 4 vCPUs (AMD EPYC).", "BLYP relaxation (28 atoms, 48 k-points, 6 steps): 18 s on 4 vCPUs (AMD EPYC).", "BLYP single point with band energies (28 atoms, 48 k-points, bands at 33 k-points): 10 s on 16 vCPUs (AMD EPYC).", "BLYP single point with band energies (28 atoms, 48 k-points, bands at 11 k-points): 14 s on 4 vCPUs (AMD EPYC).", "Together these used 7.3 vCPU-minutes."]}}